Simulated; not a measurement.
{"formula": "NH4Sb(PO4)F·H2O", "space_group": "P-1", "property": "Bader charges", "method": {"name": "r²SCAN+rVV10, with Bader's analysis of the density", "program": "our DFT code", "known_error": "In our tests on over 100 crystals, our DFT code's and VASP's mean charges of an element differed by 0.01 e in the median, and by about 0.3 e at most, in perchlorates, where our DFT code's match a calculation with all the electrons."}, "notes": ["Sites are numbered by element in the order of the structure's list, and are given only where an element's atoms differ by 0.05 e or more.", "A Bader charge is not an oxidation state: in a salt it's usually smaller, and in an alloy it also counts how the atoms share the space.", "Our own script averages the atoms' charges, and gives any maximum of the density on a bond between two like atoms of a non-metal or metalloid to those atoms.", "The values leave out spin–orbit coupling.", "The remaining notes are on the crystal's structure and ground state.", "The gap in r²SCAN+rVV10 is typically 20 to 30% too narrow, by our tests."], "caution": "The crystal's structure or ground state is in some doubt; see the notes after the results.", "structure": {"cell": {"a": 6.506, "b": 6.502, "c": 8.503, "alpha": 117.1, "beta": 107.19, "gamma": 90.2}, "sites": [["N", "2i", 0.2532, 0.314, 0.4987], ["H", "2i", 0.1311, 0.1738, 0.4081], ["H", "2i", 0.2445, 0.3794, 0.6324], ["H", "2i", 0.2383, 0.4431, 0.4589], ["H", "2i", 0.2264, 0.7263, 0.3305], ["H", "2i", 0.2587, 0.8441, 0.5428], ["H", "2i", 0.4057, 0.266, 0.5022], ["Sb", "2i", 0.2339, 0.2133, 0.9464], ["P", "2i", 0.2514, 0.7512, 0.0007], ["O", "2i", 0.1376, 0.8535, 0.8721], ["O", "2i", 0.1195, 0.7634, 0.1279], ["O", "2i", 0.2663, 0.4942, 0.8739], ["O", "2i", 0.2976, 0.715, 0.4448], ["O", "2i", 0.4812, 0.8918, 0.1285], ["F", "2i", 0.1201, 0.0536, 0.6715]], "relaxed_in": "r²SCAN+rVV10", "starting_structure": "a calculated one from the Open Quantum Materials Database"}, "values": {"mean_charges_e": {"N": -1.2, "H": 0.55, "Sb": 2.1, "P": 3.87, "O": -1.47, "F": -0.75}, "charges_of_unlike_sites_e": {"H1": 0.51, "H2": 0.52, "H3": 0.51, "H4": 0.63, "H5": 0.64, "H6": 0.51, "O1": -1.52, "O2": -1.52, "O3": -1.52, "O4": -1.26, "O5": -1.51}, "mean_basin_volumes_Å3": {"N": 17.2, "H": 2.3, "Sb": 20.3, "P": 2.8, "O": 16.6, "F": 12.7}}, "ground_state": {"method": "r²SCAN+rVV10", "program": "our DFT code", "energy_above_hull_meV_per_atom": 0, "magnetic_order": "none"}, "notes_on_the_results": {"notes": ["The remaining notes are on the crystal's structure and ground state.", "The crystal's relaxation moved far from the starting structure."]}, "run_times": {"this_property": ["Our DFT code, r²SCAN+rVV10 single point with Bader charges (30 atoms, 140 k-points): 35 s on 16 vCPUs (Intel Xeon)."]}}